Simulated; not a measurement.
{"formula": "Cs2LiAmCl6", "space_group": "Fm-3m", "property": "effective masses", "method": {"name": "r²SCAN+rVV10 without spin–orbit coupling or phonons, as the bare bands' conductivity masses, averaged over each edge's carriers at 300 K", "program": "The DFT code and BoltzTraP2 26.3.1"}, "notes": ["The distance to the next band is the least at one k-point, among the states within 0.1 eV of the edge.", "The masses are averaged over magnetic domains.", "A density-of-states mass is that of one band with both spins which would hold as many carriers.", "The moments are held in their order, which a real crystal may have lost at 300 K. Another order, even of nearly the same energy, can halve or double a heavy mass.", "In reality an actinide's 5f bands are much changed by spin–orbit coupling and by correlation, which are left out, so the figures for any edge that is made of them are only a rough guide.", "The remaining notes are on the crystal's structure and ground state.", "Nearly all the compounds of Am from which the hull is built are copies of like elements' compounds, so a missing competing phase is likelier than usual.", "A partly filled 5f shell has several states in r²SCAN, and a calculation can end in one that is up to 0.1 eV per atom above the lowest, with another gap and another ranking of the magnetic orders. In our tests against measurement, r²SCAN bound trivalent americium too weakly, by about 0.8 eV for each Am atom, and tetravalent by 0.4. So it can make americium divalent where it really isn't.", "The ground state's moments on americium are the spins alone, without the orbital moments that spin–orbit coupling brings. In trivalent americium, the usual kind, the orbital moment cancels the spin, so americium may really have no moment.", "r²SCAN puts the filled 5f levels of americium too high and the empty ones too low, so the real gap may be much wider than r²SCAN's, as it was by 1.5 to 2 eV in our tests of three dioxides.", "With spin–orbit coupling a gap in r²SCAN+rVV10 is usually too narrow, so it needn't be nearer the real one than the gap without.", "r²SCAN+rVV10 can choose the wrong magnetic order, or give one to a crystal that really has none."], "caution": "Some of these results are doubtful; see the notes after them.", "structure": {"cell": {"a": 10.495}, "sites": [["Cs", "8c", 0.25, 0.25, 0.25], ["Li", "4a", 0, 0, 0], ["Am", "4b", 0.5, 0.5, 0.5], ["Cl", "24e", 0.2435, 0, 0]], "relaxed_in": "r²SCAN+rVV10", "starting_structure": "a guess, made by putting other elements into another crystal's structure, with its cell estimated from like compounds, by learned potentials and a fit to DFT's volumes"}, "values": {"electron_mass_mₑ": 6.9, "electron_density_of_states_mass_mₑ": 3.9, "effective_density_of_conduction_states_at_300_K_per_cm3": 1.9e+20, "conduction_bottom_at": "L", "distance_to_the_next_conduction_band_of_its_spin_eV": 3.54, "distance_to_the_conduction_bottom_of_the_other_spin_eV": 2.58, "hole_mass_mₑ": 7.2, "hole_density_of_states_mass_mₑ": 9.0, "effective_density_of_valence_states_at_300_K_per_cm3": 6.8e+20, "valence_top_at": "L", "distance_to_the_next_valence_band_of_its_spin_eV": 0.0, "distance_to_the_valence_top_of_the_other_spin_eV": 1.52}, "ground_state": {"method": "r²SCAN+rVV10", "program": "dft", "energy_above_hull_meV_per_atom": 0, "magnetic_order": "ferromagnetic", "kind_of_order_is_decided_in_this_method": false}, "notes_on_the_results": {"notes": ["The gap of these bands, 0.56 eV, is well under HSE06's, 2.95, so their edges may be other states than the real ones, or have other shapes.", "The remaining notes are on the crystal's structure and ground state.", "A distortion to a lower symmetry strains the crystal by up to 0.8% and shifts atoms by up to 0.02 Å, which is averaged out in the structure that is given."], "on_the_method": {"known_error": "We have no test on magnets or on bands as narrow as its electrons' and holes', whose masses depend strongly on the functional, and whose real carriers often hop as small polarons."}}, "run_times": {"this_property": ["r²SCAN+rVV10 single point with band energies, 5 runs (10 atoms, 5×5×5 k-mesh, spin-polarised): from 29 s (bands at 30 k-points) to 60 s (bands at 320 k-points) on 16 vCPUs (Intel Xeon), summing to 3.9 min.", "BoltzTraP2, band interpolation and Boltzmann transport (10 atoms, 4 bands, 204 irreducible k-points): 4 s on 4 vCPUs (AMD EPYC).", "Together these used 62 vCPU-minutes."]}}